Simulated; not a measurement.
{"formula": "C28H22Cl4N2Pt", "space_group": "P-1", "property": "band gap", "method": {"name": "HSE06, without phonons or spin–orbit coupling, but for the values that name the coupling", "program": "dft", "known_error": ""}, "notes": ["If this gap lies between the filled and the empty d levels of Pt, excitations within that shell can absorb light far below it.", "The change that spin–orbit coupling makes to the gap is from HSE06 made self-consistent with it."], "values": {"band_gap_eV": 2.59, "gap_type": "direct", "valence_top_at": "Γ", "conduction_bottom_at": "Γ", "least_direct_gap_eV": 2.59, "band_gap_with_spin_orbit_eV": 2.64, "least_direct_gap_with_spin_orbit_eV": 2.64}, "structure": {"cell": {"a": 5.779, "b": 10.859, "c": 10.995, "alpha": 90.12, "beta": 99.06, "gamma": 99.72}, "sites": [["N", "2i", 0.2791, 0.0958, 0.1012], ["H", "2i", 0.0255, 0.5601, 0.7212], ["H", "2i", 0.0377, 0.3382, 0.767], ["H", "2i", 0.0851, 0.8768, 0.606], ["H", "2i", 0.099, 0.9237, 0.3867], ["H", "2i", 0.2121, 0.7785, 0.7835], ["H", "2i", 0.2202, 0.5664, 0.0861], ["H", "2i", 0.2321, 0.3454, 0.1278], ["H", "2i", 0.2817, 0.2477, 0.5981], ["H", "2i", 0.2983, 0.2972, 0.3801], ["H", "2i", 0.4136, 0.2745, 0.8633], ["H", "2i", 0.4141, 0.8615, 0.2843], ["Pt", "1a", 0, 0, 0], ["C", "2i", 0.1909, 0.5323, 0.7634], ["C", "2i", 0.1979, 0.4076, 0.7886], ["C", "2i", 0.2234, 0.8494, 0.561], ["C", "2i", 0.232, 0.8763, 0.4381], ["C", "2i", 0.3794, 0.7569, 0.7613], ["C", "2i", 0.396, 0.6218, 0.7926], ["C", "2i", 0.3926, 0.7871, 0.6266], ["C", "2i", 0.4099, 0.3717, 0.8426], ["C", "2i", 0.3854, 0.5394, 0.1293], ["C", "2i", 0.4098, 0.8416, 0.3806], ["C", "2i", 0.392, 0.4143, 0.1538], ["C", "2i", 0.4198, 0.2198, 0.5535], ["C", "2i", 0.4354, 0.1588, 0.1604], ["C", "2i", 0.4283, 0.2471, 0.4307], ["Cl", "2i", 0.1778, 0.035, 0.8241], ["Cl", "2i", 0.156, 0.8155, 0.0308]], "relaxed_in": "r²SCAN+rVV10", "starting_structure": "a measured one from the Crystallography Open Database"}, "ground_state": {"method": "r²SCAN+rVV10", "program": "dft", "energy_above_hull_meV_per_atom": 234, "band_gap_eV": 1.82, "band_gap_with_spin_orbit_eV": 1.86, "magnetic_order": "none"}, "run_times": {"this_property": ["HSE06 single point with band energies (57 atoms, 16 k-points, bands at 5 k-points): 44 s on 32 vCPUs (Intel Xeon).", "HSE06 single point (57 atoms, 6 k-points): 12 s on 16 vCPUs (AMD EPYC).", "HSE06+SOC single point (57 atoms, 6 k-points): 71 s on 16 vCPUs (AMD EPYC).", "Together these used 46 vCPU-minutes."]}}